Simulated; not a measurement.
{"formula": "La5CoIn2", "space_group": "Pbam", "property": "Bader charges", "method": {"name": "r²SCAN, with Bader's analysis of the density", "program": "our DFT code", "known_error": "In our tests on over 100 crystals, our DFT code's and VASP's mean charges of an element differed by 0.01 e in the median, and by about 0.3 e at most, in perchlorates, where our DFT code's match a calculation with all the electrons."}, "notes": ["Sites are numbered by element in the order of the structure's list, and are given only where an element's atoms differ by 0.05 e or more.", "A Bader charge is not an oxidation state: in a salt it's usually smaller, and in an alloy it also counts how the atoms share the space.", "Our own script averages the atoms' charges, and gives any maximum of the density on a bond between two like atoms of a non-metal or metalloid to those atoms.", "Electrons between the atoms, as in an electride, count as an atom's unless the density has a maximum there.", "The remaining notes are on the crystal's structure and ground state.", "r²SCAN puts the magnetic metals Cr, Fe and Co too low in energy beside many of their compounds, so one that has been made can seem unstable, most of all where that element is among its competing phases."], "caution": "The crystal's structure or ground state is in some doubt; see the notes after the results.", "values": {"mean_charges_e": {"La": 1.04, "Co": -1.79, "In": -1.7}, "charges_of_unlike_sites_e": {"La1": 0.95, "La2": 1.09, "La3": 1.03}, "mean_basin_volumes_Å3": {"La": 28.3, "Co": 29.2, "In": 41.2}}, "structure": {"cell": {"a": 8.236, "b": 12.392, "c": 4.96}, "sites": [["La", "2a", 0, 0, 0], ["La", "4g", 0.1199, 0.3116, 0], ["La", "4h", 0.1862, 0.5692, 0.5], ["Co", "2c", 0, 0.5, 0], ["In", "4h", 0.0836, 0.8324, 0.5]], "relaxed_in": "r²SCAN", "starting_structure": "a calculated one from the Alexandria database"}, "ground_state": {"method": "r²SCAN", "program": "our DFT code", "energy_above_hull_meV_per_atom": 45, "magnetic_order": "antiferromagnetic"}, "notes_on_the_results": {"notes": ["The remaining notes are on the crystal's structure and ground state.", "DFT often gives a metal weak moments that the real one lacks, so this one's may not be real."]}, "run_times": {"this_property": ["Our DFT code, r²SCAN single point with Bader charges, 2 runs (32 atoms, 96 k-points, spin-polarised): 5.8 to 8.5 min each on 16 vCPUs (AMD EPYC)."]}}